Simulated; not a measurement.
{"formula": "In3AlAs4", "space_group": "P-43m", "property": "point defect", "of": {"defect": "As on In's site"}, "method": {"name": "HSE06 supercell at one k-point, with the atoms relaxed from where r²SCAN+rVV10 left them after a search in PBEsol, and corrected for its size, with r²SCAN+rVV10's changes of energy in a larger supercell of 96 atoms", "program": "VASP 6.6.1, with our DFT code for the band gap and the permittivities, our DFT code for the step to the valence-band top, and pydefect 0.10.1 for the correction", "known_error": "This sort of defect wasn't checked systematically, but donors' levels deeper than 0.1 eV were 0.3 eV from measured ones on average, and anion vacancies' 0.5 eV; those tests had no larger supercell and no relaxation in the hybrid. Any check of this hybrid's levels against measurement, here or in the notes, used r²SCAN's step from the supercell's highest filled level to the valence-band top. None was repeated with the hybrid's own step, which is used here. That step is calculated in our DFT code, and is taken to be the same in VASP."}, "notes": ["Charges from +2 to −2 were calculated, in a supercell of 48 atoms whose images lie 10.3 Å apart. There, at one mean-value k-point, away from Γ, VASP relaxed 17 defect structures with PBEsol, and then, with r²SCAN+rVV10, the best at each charge that the defect held. A relaxation stops, often at its first step in the second functional, once it is predicted to gain under 4 meV more in the first or 8 meV in the second, and that gain is counted. One that runs out of steps may have up to 50 meV left. The size correction (after Kumagai and Oba) uses a static permittivity of 13.6.", "Only the nearest neighbours are listed, so longer bonds may be left out."], "caution": "The crystal's structure or ground state is in some doubt; see the notes after the results.", "values": {"host_band_gap_eV": 1.03, "stable_charges": [2, 1, 0], "transition_levels": [{"charges": "+2/+1", "above_valence_band_eV": 0.47, "below_conduction_band_eV": 0.56}, {"charges": "+1/0", "above_valence_band_eV": 0.83, "below_conduction_band_eV": 0.21}], "capture_of_a_carrier": {"charge_before": 2, "captures": "electron", "zero_phonon_line_eV": 0.56, "relaxation_energy_eV": 0.18, "mean_phonon_energy_meV": 26, "huang_rhys_factor": null, "classical_barrier_to_nonradiative_capture_eV": null, "emission_peak_if_radiative_eV": 0.38, "emission_width_at_300_K_eV": 0.24}}, "structure": {"cell": {"a": 5.972}, "sites": [["In", "3c", 0, 0.5, 0.5], ["Al", "1a", 0, 0, 0], ["As", "4e", 0.2391, 0.2391, 0.2391]], "relaxed_in": "r²SCAN+rVV10", "starting_structure": "an ordered model of a disordered alloy, made by putting other elements into a structure from the Materials Project or the Crystallography Open Database and relaxing it with the learned potential PET-OMat"}, "ground_state": {"method": "r²SCAN+rVV10", "program": "our DFT code", "energy_above_hull_meV_per_atom": 8, "magnetic_order": "none"}, "notes_on_the_results": {"notes": ["VASP then relaxed the perfect cell and five of the defect's structures in HSE06, on the same lattice but without dispersion forces. The perfect cell's atoms hardly moved. The valence-band top is the perfect cell's highest level, moved by HSE06's own step from its k-point to the true top, and the gap of 1.0 eV is HSE06's by our DFT code. The step from the perfect cell's highest filled level to the valence-band top is 0.51 eV, by two HSE06 runs in our DFT code on r²SCAN+rVV10's structures: the perfect supercell at its one k-point, and the crystal's own cell on a k-mesh. Having only one k-point shifts that level, usually downwards through the exact exchange, and counting the step from it cancels that error.", "With r²SCAN+rVV10, VASP also relaxed the states that are stable or nearly so in a larger supercell, of 96 atoms whose images lie 14.6 Å apart, and corrected them likewise. That changed their energies by +0.06 eV at +2, +0.02 eV at +1 and +0.01 eV at 0. HSE06 wasn't run in that cell, and its energies at those charges are given the same changes.", "As the Fermi level rises through the gap, the defect's charge goes from +2 to +1, then 0. (+2/+1) lies 0.47 eV above the valence-band top and 0.56 eV below the conduction-band bottom. (+1/0) lies 0.83 eV above the valence-band top and 0.21 eV below the conduction-band bottom. No negative state was found to be stable in the gap.", "Counting from the valence-band top, the study from r²SCAN+rVV10's energies, in the same gap, has (+2/+1) at 0.34 eV; (+1/0) at 0.74 eV.", "At a charge of +2, it has 4 As at 2.48 Å, where In had 4 As at 2.63 Å. At a charge of +1, with one unpaired electron and 77% of the atoms' spin on five As, it has 4 As at 2.56 Å, where In had 4 As at 2.63 Å. At a charge of 0, it has 4 As at 2.62 Å, where In had 4 As at 2.63 Å.", "The defect's own relaxation in HSE06 gained 0.01 eV at +2, 0.00 eV at +1, 0.01 eV at 0, 0.01 eV at −1 and 0.01 eV at −2.", "At a charge of +2 the defect can capture an electron from the conduction-band bottom, which frees 0.56 eV. The atoms then move, by 2.1 amu^½ Å in mass-weighted distance, and give 0.18 eV to phonons, so the emission peaks at 0.38 eV. Of that relaxation, 0.03 eV is the correction for the cell's size, mostly for the ions' polarisation beyond it. The motion and its forces are only those within the cell. By the forces that set off that motion, the phonons' mean energy is 26 meV. That makes the band 0.16 eV wide at half its height in the cold, and 0.24 eV at 300 K. The classical barrier to capture and the Huang–Rhys factor are too sensitive to the small forces that were left on the initial structure to be given. Any error in HSE06's gap passes into these energies. Stiff modes rule the phonons' mean energy, so a Huang–Rhys factor made from it would be a lower bound. In our one test, HSE06 put the emission of C in GaN 0.6 eV too low.", "The remaining notes are on the crystal's structure and ground state.", "At its size, the gap in r²SCAN+rVV10 is typically 20 to 40% too narrow, by our tests, and can be under half the real one."]}, "run_times": {"this_property": ["Our DFT code, r²SCAN single point, 2 runs (8 atoms): 5 s (54 k-points) and 7 s (256 k-points) on 4 vCPUs (AMD EPYC).", "Our DFT code, r²SCAN single point with band energies, 3 runs (8 atoms): from 3 s (5×5×5 k-mesh, bands at 4 k-points) to 12 s (108 k-points, bands at 51 k-points) on 4 vCPUs (AMD EPYC), summing to 20 s.", "Our DFT code, HSE06 single point (8 atoms, 5×5×5 k-mesh): 27 s on 16 vCPUs (AMD EPYC).", "Our DFT code, r²SCAN DFPT Γ-point phonons, permittivity and Born charges with their ground state (8 atoms, 256 k-points, 256-point k-mesh for the density and further k-points of its own for the field's response): 51 s on 16 vCPUs (AMD EPYC).", "pydefect, finite-size charge corrections, 23 runs: 1 to 2 s each on 4 vCPUs (AMD EPYC), summing to 45 s.", "Our DFT code, HSE06 single point of the perfect supercell for the step to the valence-band top (48 atoms, 1 k-point): 17 s on 16 vCPUs (Intel Xeon).", "Our DFT code, HSE06 single point with band edges for the step to the valence-band top (8 atoms, 125 k-points): 13 s on 16 vCPUs (Intel Xeon).", "Its runs, timed or not, include those on the perfect crystal, and the semilocal search for the defect's structures."]}}